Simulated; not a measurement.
{"formula": "SnGe(PO4)2", "space_group": "C2/m", "property": "elastic stiffness", "method": {"name": "r²SCAN, from the stresses under strains of about 1% with the atoms relaxed, at 0 K", "program": "dft", "known_error": "In our tests of r²SCAN on semiconductors and insulators without moments, the bulk modulus was typically 6% from the measured one (167 crystals), and the shear modulus 4%, mostly too high (57)."}, "notes": ["The constants are the independent ones, in Voigt's notation, with x along a and y in the plane of a and b.", "The first three moduli are a polycrystal's, as Hill's means of Reuss's and Voigt's bounds, and they give the sound speeds and the Debye temperature. The hydrostatic bulk modulus is a single crystal's, in the limit of zero pressure. The minimum conductivity is Cahill's estimate of what vibrations alone would carry in the same solid fully disordered, at high temperature, and isn't the crystal's.", "An elastically stable crystal can still have unstable vibrations.", "The values leave out spin–orbit coupling.", "The remaining notes are on the crystal's structure and ground state.", "The gap in r²SCAN is typically 20 to 30% too narrow, by our tests."], "caution": "Some of these results are doubtful; see the notes after them.", "values": {"bulk_modulus_GPa": 87.6, "shear_modulus_GPa": 53.9, "young_modulus_GPa": 134, "poisson_ratio": 0.24, "elastically_stable": true, "elastic_constants_GPa": {"C11": 142, "C12": 75.7, "C13": 36.9, "C22": 282, "C23": 62.3, "C33": 139, "C44": 52.3, "C55": 40.9, "C66": 65.8, "C15": -25.1, "C25": -21.9, "C35": -21.5, "C46": -12.5}, "density_g_per_cm3": 4.31, "hydrostatic_bulk_modulus_GPa": 73.8, "bulk_modulus_bounds_GPa": [73.8, 101], "shear_modulus_bounds_GPa": [50.1, 57.6], "universal_anisotropy_index": 1.1, "bulk_over_shear_modulus": 1.63, "young_moduli_along_x_y_z_GPa": [111, 227, 116], "linear_compressibilities_along_x_y_z_per_TPa": [6.18, 1.1, 6.27], "longitudinal_sound_speed_km_per_s": 6.08, "transverse_sound_speed_km_per_s": 3.53, "mean_sound_speed_km_per_s": 3.92, "debye_temperature_K": 507, "minimum_lattice_thermal_conductivity_W_per_m_K": 1.4}, "structure": {"cell": {"a": 7.846, "b": 5.111, "c": 7.329, "beta": 93.12}, "sites": [["Sn", "2a", 0, 0, 0], ["Ge", "2c", 0, 0, 0.5], ["P", "4i", 0.3641, 0, 0.707], ["O", "4i", 0.231, 0, 0.5475], ["O", "4i", 0.301, 0, 0.8976], ["O", "8j", 0.0214, 0.2528, 0.3136]], "relaxed_in": "r²SCAN", "starting_structure": "a calculated one from the Open Quantum Materials Database"}, "ground_state": {"method": "r²SCAN", "program": "dft", "energy_above_hull_meV_per_atom": 37, "magnetic_order": "none"}, "notes_on_the_results": {"notes": ["The crystal is so anisotropic that its polycrystal's bulk modulus, and what follows from that, is only a rough guide."]}, "run_times": {"this_property": ["r²SCAN relaxation in a fixed cell for the elastic constants, 9 runs (12 atoms, 128 k-points): from 7 s (1 step) to 16 s (6 steps) on 16 vCPUs (AMD EPYC), summing to 1.8 min."]}}